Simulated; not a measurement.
{"formula": "W2O2(PO4)(P2O7)", "space_group": "P-1", "property": "surface energy and band edges", "of": {"face": "(0 1 -1)", "termination": "O, with O (out of 3 O) at 0.14 Å, WOP at 1.44 Å, O at 1.72 Å, 2 O (out of 3 O) at 1.91 Å and O at 2.57 Å beneath it as cut"}, "method": {"name": "r²SCAN+U (U = 3 eV on W) on a slab, with HSE06 for the band edges that are marked so", "program": "dft", "known_error": "Magnets with a gap are untested, and on ten faces of other crystals ionisation energies were on average 0.8 eV too low in r²SCAN and 0.4 eV off in HSE06, and up to 1.7 and 1.1 too low. No slab in those tests had a U."}, "notes": ["The slab was started in the crystal's magnetic order, and no other was tried at the face.", "The band edges are the crystal's own, and leave out the face's states in the gap.", "The moments are sizes, for each element's outermost atoms, however deep those lie. Each is within a sphere whose radius is about 0.4 of its atom's shortest bond, so a change in that bond at the face changes the value by that alone.", "The cut isn't flat, but goes round some atoms.", "The cut breaks 4.2 W–O (2.07 to 2.12 Å) bonds per nm², for the two new faces together.", "The slab is bare and stoichiometric. A learned potential (PET-OMat) chose its cut and starting positions, from which r²SCAN+U relaxed it, with its middle held. A reconstruction may have been missed.", "The values leave out spin–orbit coupling.", "The remaining notes are on the crystal's structure and ground state.", "The gap in r²SCAN+U may be too narrow, but a U on Mo or W can also open a gap in a crystal that is really a metal.", "The magnetic orders were compared without spin–orbit coupling, which is strong on W, and can change which is lowest.", "r²SCAN+U can choose the wrong magnetic order, or give one to a crystal that really has none.", "A U can give moments to a compound with one d electron that really has none, as it does the metal SrVO₃, and VO₂, whose ions really pair."], "caution": "Some of these results are doubtful; see the notes after them.", "values": {"surface_energy_J_per_m2": 0.58, "ionisation_energy_eV": 8.19, "electron_affinity_eV": 7.1, "ionisation_energy_hse06_eV": 7.96, "electron_affinity_hse06_eV": 7.1, "gap_at_face_eV": 0.56, "filled_surface_states_above_valence_top_eV": 0.53, "tensile_surface_stress_averaged_over_directions_N_per_m": 0.2, "outer_atoms_move_out_from_slab_middle_A": {"O": -0.02}, "moment_within_spheres_of_topmost_atoms_μB": {"W": 0.32}, "their_moment_within_spheres_in_the_crystal_μB": {"W": 0.34}}, "structure": {"cell": {"a": 6.346, "b": 6.907, "c": 12.419, "alpha": 81.45, "beta": 87.1, "gamma": 76.13}, "sites": [["W", "2i", 0.1951, 0.1723, 0.1278], ["W", "2i", 0.2389, 0.1868, 0.6218], ["P", "2i", 0.1347, 0.3782, 0.354], ["P", "2i", 0.2614, 0.9912, 0.8785], ["P", "2i", 0.279, 0.7436, 0.3141], ["O", "2i", 0.0812, 0.8098, 0.3857], ["O", "2i", 0.0943, 0.5019, 0.6395], ["O", "2i", 0.1036, 0.8534, 0.875], ["O", "2i", 0.1614, 0.2135, 0.2784], ["O", "2i", 0.1442, 0.4206, 0.081], ["O", "2i", 0.2182, 0.1691, 0.7899], ["O", "2i", 0.2379, 0.2786, 0.4606], ["O", "2i", 0.237, 0.0645, 0.9901], ["O", "2i", 0.2713, 0.8669, 0.2021], ["O", "2i", 0.2833, 0.5191, 0.2936], ["O", "2i", 0.3297, 0.9354, 0.626], ["O", "2i", 0.4814, 0.7282, 0.3767], ["O", "2i", 0.4916, 0.8559, 0.8712]], "relaxed_in": "r²SCAN+U (U = 3 eV on W)", "starting_structure": "a calculated one from the Alexandria database", "slab": {"atoms": 108, "thickness_A": 16.6, "surface_cell": {"a": 6.35, "b": 15.08, "gamma": 98.7}}}, "ground_state": {"method": "r²SCAN+U", "program": "dft", "energy_above_hull_meV_per_atom": 1, "magnetic_order": "ferromagnetic", "kind_of_order_is_decided_in_this_method": false}, "notes_on_the_results": {"notes": ["Relaxing moves O atoms by up to 1.1 Å, so the values are of a face that has rearranged, and may no longer end as it was cut.", "In HSE06 the crystal and the slab may have their open shells in different states, so its band edges are less sure.", "In the slab's middle, the orbitals that have a U started from the crystal's own filling. Near its faces they went on from a thinner slab's, which had started from that too. The free atoms were slightly shaken. Some or all of the outer W ions ended in another filling than the crystal's. The outer ions' other fillings weren't searched, and one may lie lower.", "The remaining notes are on the crystal's structure and ground state.", "The magnetic order is undecided, since the lowest states are too close to rank with confidence.", "The gap depends on the order: in r²SCAN+U and on the same k-points, another state, with opposed spins and no net moment, has a gap that is 0.13 eV wider."]}, "run_times": {"this_property": ["The learned potential PET-OMat, first guess at the structure, which DFT may not use (36 atoms): 9 s on 4 vCPUs (Intel Xeon).", "The learned potential PET-OMat, screening and relaxations of candidate slabs, 5 runs: from 2.0 min (at most 96 atoms, 1 face) to 13 min (at most 200 atoms, 8 faces) on 16 vCPUs, summing to 31 min.", "r²SCAN+U relaxation in a fixed cell, 11 runs (spin-polarised): from 98 s (36 atoms, 24 k-points, 8 steps) to 15 min (108 atoms, 8 k-points, cell with vacuum, 12 steps) on 16 vCPUs, summing to 62 min.", "r²SCAN+U single point, 17 runs (spin-polarised): from 22 s (36 atoms, 24 k-points) to 63 min (108 atoms, 45 k-points, cell with vacuum) on 16 vCPUs, summing to 1.7 h.", "r²SCAN+U single point with band energies, 4 runs (spin-polarised): from 24 s (36 atoms, 18 k-points, bands at 1 k-point) to 9.9 min (108 atoms, 10 k-points, bands at 17 k-points, cell with vacuum) on 16 vCPUs, summing to 19 min.", "HSE06 single point with band energies, 2 runs (36 atoms, 18 k-points, bands at 3 k-points, spin-polarised): 72 s to 2.2 min each on 32 vCPUs (Intel Xeon).", "PBEsol+U single point, 2 runs (36 atoms, 6 k-points, spin-polarised): 18 to 20 s each on 4 vCPUs (AMD EPYC).", "PBEsol+U search for the lowest filling of the orbitals (36 atoms, 6 k-points, spin-polarised, light settings): 2.0 min on 4 vCPUs (AMD EPYC).", "HSE06 single point (36 atoms, 4 k-points, spin-polarised, cell with vacuum): 16 min on 16 vCPUs (Intel Xeon).", "HSE06 single point (72 atoms, 6 k-points, spin-polarised, cell with vacuum): 2.9 h on 32 vCPUs (Intel Xeon).", "Together these used 157 vCPU-hours.", "These runs were for 4 cuts of its faces together."]}}